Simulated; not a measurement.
{"formula": "InTi5Se2S6", "space_group": "C2/m", "property": "electric field gradients and quadrupole couplings", "method": {"name": "r²SCAN", "program": "dft", "known_error": "In our tests on 74 crystals, none a known magnet or with a U, 83 quadrupole couplings lay typically 10% from the measured ones, but small ones can be far off, and in four salts with nearly degenerate d orbitals Fe's Mössbauer splittings were mostly 1.6 to 3 times too large."}, "notes": ["The gradients are for atoms at rest. Vzz is the tensor's principal value of largest size. A coupling is the size of eQVzz/h, for the isotope's tabulated quadrupole moment Q (Stone, IAEA, INDC(NDS)-0833, 2021). A site's number counts its element's sites in the structure's order.", "Spin–orbit coupling is left out, which can move the gradients at and beside In. In our tests it moved some heavy elements' by next to nothing, and Bi's in Bi₂Se₃ by over half.", "The gradients are those of the magnetic state, whose order, uneven filling of the orbitals or slight distortion can give a site a gradient or an asymmetry that the structure's symmetry forbids. Where it makes a site's atoms differ, the largest is given. An NQR line leaves out the hyperfine field of that order, which would split it.", "The remaining notes are on the crystal's structure and ground state.", "Without a U, r²SCAN can turn an insulating sulfide or selenide with moments into a metal, as r²SCAN did GaV₄S₈ in our tests, though most such metals had no gap in HSE06 either.", "r²SCAN can give a metal moments that are too large, or that the real one lacks, and can choose the wrong order."], "caution": "Some of these results are doubtful; see the notes after them.", "values": {"sites": {"In": {"Vzz_1e21_V_per_m2": 4.5, "asymmetry": 0.25, "Vzz_axis": "at 87° to its shortest bond (to Se)", "isotope": "115In", "quadrupole_coupling_size_MHz": 84.1, "highest_NQR_line_MHz": 13.9}, "Ti1": {"Vzz_1e21_V_per_m2": -2.57, "asymmetry": 0.1, "isotope": "49Ti", "quadrupole_coupling_size_MHz": 15.3, "highest_NQR_line_MHz": 3.28}, "Ti2": {"Vzz_1e21_V_per_m2": -3.62, "asymmetry": 0.11, "isotope": "49Ti", "quadrupole_coupling_size_MHz": 21.6, "highest_NQR_line_MHz": 4.62}, "Ti3": {"Vzz_1e21_V_per_m2": -1.9, "asymmetry": 0.82, "isotope": "49Ti", "quadrupole_coupling_size_MHz": 11.3, "highest_NQR_line_MHz": 2.26}, "Se": {"Vzz_1e21_V_per_m2": 1.39, "asymmetry": 0.88}, "S1": {"Vzz_1e21_V_per_m2": 1.36, "asymmetry": 0.46, "isotope": "33S", "quadrupole_coupling_size_MHz": 2.29, "highest_NQR_line_MHz": 1.18}, "S2": {"Vzz_1e21_V_per_m2": -2.51, "asymmetry": 0.2, "isotope": "33S", "quadrupole_coupling_size_MHz": 4.22, "highest_NQR_line_MHz": 2.12}, "S3": {"Vzz_1e21_V_per_m2": -0.58, "asymmetry": 0.28, "isotope": "33S", "quadrupole_coupling_size_MHz": 0.974, "highest_NQR_line_MHz": 0.493}}}, "structure": {"cell": {"a": 17.992, "b": 3.475, "c": 8.992, "beta": 105.57}, "sites": [["In", "2a", 0, 0, 0], ["Ti", "2d", 0, 0.5, 0.5], ["Ti", "4i", 0.1662, 0, 0.4928], ["Ti", "4i", 0.2074, 0, 0.8494], ["Se", "4i", 0.4153, 0, 0.6882], ["S", "4i", 0.078, 0, 0.6572], ["S", "4i", 0.2581, 0, 0.3319], ["S", "4i", 0.3372, 0, 0.0092]], "relaxed_in": "r²SCAN", "starting_structure": "a calculated one, made by putting other elements into a structure from the Materials Project or the Crystallography Open Database and relaxing it with the learned potential PET-OMat"}, "ground_state": {"method": "r²SCAN", "program": "dft", "energy_above_hull_meV_per_atom": 38, "magnetic_order": "antiferromagnetic", "kind_of_order_is_decided_in_this_method": false}, "notes_on_the_results": {"notes": ["By Löwdin's projections, In's p orbital along the axis of Vzz holds 0.26 electrons, and the two across it 0.35 each on average. These counts move charge from anions to cations, so they compare only between sites with like neighbours, and to about 0.03 electron. In our tests an imbalance of under 0.2 electron followed the gradient poorly.", "At Ti1, Ti2, Ti3, Se, S1, S2 and S3, a coarser mesh of k-points may change the gradient by up to a quarter, or by 0.04 × 10²¹ V/m² where it is small.", "Where the asymmetry is near 1, Vzz's sign and axis say little.", "The remaining notes are on the crystal's structure and ground state.", "The magnetic order is undecided, since the lowest states are too close to rank with confidence."]}, "run_times": {"this_property": ["r²SCAN single point with electric field gradients, 2 runs (28 atoms, spin-polarised): 2.0 min (96 k-points) and 2.9 min (180 k-points) on 16 vCPUs (AMD EPYC).", "r²SCAN single point (28 atoms, 225 k-points, spin-polarised): 5.8 min on 16 vCPUs (AMD EPYC).", "Together these used 2.9 vCPU-hours."]}}